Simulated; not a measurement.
{"formula": "Ba3WO6", "space_group": "Fm-3m", "property": "vacancy", "of": {"defect": "O vacancy", "charge": 0}, "method": {"name": "r²SCAN supercell, relaxed in a fixed cell", "program": "dft", "known_error": "In 25 pure metals the vacancy's energy was 0.3 eV from the measured one on average and up to 1.1 eV off, and O's in twelve oxides 0.8 eV and up to 1.9; no alloy or metallic compound was checked, and of magnetic compounds only two oxides, whose O vacancies were 0.3 and 0.9 eV too high."}, "notes": ["Only the neutral defect was calculated, though in a crystal with a gap a charged one may cost less.", "The values leave out spin–orbit coupling.", "The remaining notes are on the crystal's structure and ground state.", "A real form can lie above another if it is made at high pressure or temperature. DFT can also misrank two forms, as r²SCAN puts rutile above anatase, and hcp Co above bcc.", "In a wide-gap oxide of Ti, V, Nb, Ta, Mo or W, the gap in r²SCAN is typically 0 to 15% below the measured edge of absorption, by our tests."], "structure": {"cell": {"a": 8.852}, "sites": [["Ba", "4a", 0, 0, 0], ["Ba", "8c", 0.25, 0.25, 0.25], ["W", "4b", 0.5, 0.5, 0.5], ["O", "24e", 0.2831, 0, 0]], "relaxed_in": "r²SCAN", "starting_structure": "a calculated one from the Materials Project"}, "values": {"formation_energy_with_its_atom_put_in_its_element_eV": null, "element_as": null, "change_of_net_moment_muB": null}, "ground_state": {"method": "r²SCAN", "program": "dft", "energy_above_hull_meV_per_atom": 106, "magnetic_order": "none"}, "notes_on_the_results": {"notes": ["Its energy isn't settled. Of the 36 atoms over 5.0 Å away, it moves 8 by more than the 0.5 Å that is allowed. The largest such move is O's 1.58 Å, so the supercell may be too small for it, or the crystal unstable. The crystal itself has a lower form, into which the defect lets it relax. With the atom put back, the supercell of 60 atoms relaxes to 79 meV per atom under the crystal, or 4.71 eV in all. There O has moved furthest, by 1.53 Å, and to within 0.1 Å the space group is Cm. In a supercell of 60 atoms that repeats every 10.8 Å, the calculation gave 5.58 eV for the vacancy, against O₂ molecules. The vacancy is set against the supercell relaxed without it, which lies 4.71 eV under the undistorted crystal. A lone vacancy's energy in this crystal may be very different, so nothing here counts as a value. A learned potential (PET-OMat) finds the crystal itself ready to distort, as DFT does, so DFT started from the undistorted crystal. Other minima weren't looked for, and one may be lower.", "The remaining notes are on the crystal's structure and ground state.", "The crystal lies 106 meV per atom above another structure of this formula, one built by analogy with a form of Sr₃WO₆, in space group P1."]}, "run_times": {"this_property": ["The learned potential PET-OMat, relaxations of a supercell with a vacancy (59 atoms, 1 defect position): 1.8 min on 16 vCPUs (Intel Xeon).", "r²SCAN relaxation in a fixed cell, 2 runs (6 k-points): 34 s (60 atoms, 6 steps) and 79 s (59 atoms, 17 steps) on 16 vCPUs (AMD EPYC).", "r²SCAN single point, 4 runs: from 45 s (59 atoms, 3×3×3 k-mesh) to 69 s (59 atoms, 6 k-points, spin-polarised) on 16 vCPUs (AMD EPYC), summing to 3.5 min.", "r²SCAN single point, 2 runs (10 atoms): 6 s (36 k-points) and 12 s (162 k-points) on 4 vCPUs (AMD EPYC).", "Together these used 1.9 vCPU-hours.", "Its runs, timed or not, include those on the perfect crystal, but not any shared ones behind its element's energy."]}}